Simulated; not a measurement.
{"formula": "SrPtGa4", "space_group": "Cmcm", "property": "optical response and colour of a metal", "method": {"name": "r²SCAN", "program": "dft", "known_error": "In our tests on 21 metals, its reflectance near 633 nm missed the measured one by 4 percentage points in the median, but by 19 to 28 in copper, TiN and AuAl₂, and in an earlier test by 38 in VN."}, "notes": ["The spectrum is that of independent particles, without local fields or spin–orbit coupling. The free electrons' damping isn't calculated, but taken as 0.1 eV. The transitions between bands are smeared by 0.1 eV, and their lifetimes, which would smooth peaks and dips, are left out.", "A reflectance is a flat surface's at normal incidence, and the colour is that of its mirror reflection in daylight. They and ε are means over polarisations. The film is free-standing and has that mean ε, and the sunlight is AM1.5G. The sphere is far smaller than the wavelength, and a value for a range is a mean over photon energy.", "The lowest plasmon is taken as the first energy at which ε₁ rises through zero with an ε₂ under 2, or under 5 if that zero is sharp. The strongest peak of energy loss can lie far higher. Over 8 eV ε₁ often grazes zero, so the plasmon can be many eV wide, and another zero could have counted. Its energy hasn't been tested against measurement."], "values": {"unscreened_plasma_energy_of_free_electrons_eV": 4.84, "least_unscreened_plasma_energy_over_polarisations_eV": 3.93, "polarisation_of_plasmon_and_onset": "along a", "lowest_plasmon_eV": 13.42, "interband_onset_eV": null, "reflectance_percent": {"450 nm": 63, "550 nm": 68, "633 nm": 68, "650 nm": 69}, "permittivity_at_633_nm": {"ε1": -12, "ε2": 23}, "interband_ε2": {"0.5 eV": 99, "0.75 eV": 69, "1 eV": 38, "1.25 eV": 35, "1.5 eV": 34, "2 eV": 22, "3 eV": 10, "5 eV": 5.9}, "plasmonic_quality_−ε1/ε2_at_633_nm": 0.53, "colour_CIELAB": {"L*": 86, "a*": -1, "b*": 4, "C*": 4}, "sunlight_absorbed_by_an_opaque_piece_percent": 30, "daylight_through_a_10_nm_film_percent": 21, "width_of_hyperbolic_range_eV": 0.0, "absorption_of_a_small_sphere_in_water_um2_per_um3": {"400 to 700 nm": 16, "700 to 1350 nm": 3.6}, "mean_interband_ε2_from_800_to_2500_nm": 51}, "structure": {"cell": {"a": 4.345, "b": 16.029, "c": 6.758}, "sites": [["Sr", "4c", 0, 0.3775, 0.25], ["Pt", "4c", 0, 0.7195, 0.25], ["Ga", "4a", 0, 0, 0], ["Ga", "4c", 0, 0.5656, 0.25], ["Ga", "8f", 0, 0.1834, 0.0526]], "relaxed_in": "r²SCAN", "starting_structure": "a calculated one from the Alexandria database"}, "ground_state": {"method": "r²SCAN", "program": "dft", "energy_above_hull_meV_per_atom": 79, "magnetic_order": "none"}, "notes_on_the_results": {"notes": ["The free electrons' plasma energy is 4.84 eV (5.9 along a, 3.9 along b and 4.5 along c). The plasmon is given for light polarised along a, where the crystal conducts best. With the transitions between bands, the lowest plasmon lies at 13.42 eV, where that polarisation's ε₁ rises through zero and ε₂, with the free electrons' part, is 0.64.", "For light polarised along a, the ε₂ of the transitions between bands is already over 1 at 0.3 eV, the lowest energy that is looked at, so no onset is given. A clear window, in which it stays under 1 just above the plasmon, is looked for only where the plasmon lies under 5 eV.", "At 633 nm, depending on the polarisation, it reflects 72% along a, 66% along b and 67% along c, a contrast of 5 points by the unrounded values.", "The absorption of a small sphere of it in water has no strong, clear peak between 0.5 and 5 eV, but rises to 91 μm² per μm³ by 5 eV. The sphere's plasmon needs ε₁ near −3.5 and a small ε₂."]}, "run_times": {"this_property": ["r²SCAN single point with independent-particle optics (12 atoms, 320 k-points, 80-point k-mesh for the optics, 170 bands, k·p interpolation between the k-points): 2.2 min on 4 vCPUs (AMD EPYC)."]}}